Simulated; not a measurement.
{"formula": "Cs2SeO4", "space_group": "Pnma", "property": "lattice thermal conductivity", "of": {"temperature_K": 600}, "method": {"name": "the phonons' Boltzmann equation with three-phonon, four-phonon and isotope scattering, and wave-like tunnelling between branches, on forces from r²SCAN", "program": "The DFT code, phono3py 4.13 and FourPhonon 1.3, with our own scripts for the force constants", "known_error": "In our tests near 300 K, some in PBEsol, crystals that were too anharmonic for this method or had imaginary modes came out at 0.3 to 4 times the measured value."}, "notes": ["An element's sites are numbered in the order in which the structure lists them.", "Wavevectors q are in the reciprocal axes of the conventional cell.", "The remaining notes are on the crystal's structure and ground state.", "The gap in r²SCAN is typically 20 to 30% too narrow, by our tests."], "caution": "Some of these results are doubtful; see the notes after them.", "values": {"conductivity_W_per_m_K": null}, "structure": {"cell": {"a": 8.415, "b": 6.436, "c": 11.296}, "sites": [["Cs", "4c", 0.0114, 0.25, 0.2028], ["Cs", "4c", 0.3264, 0.25, 0.9094], ["Se", "4c", 0.2649, 0.25, 0.5808], ["O", "4c", 0.2011, 0.25, 0.4422], ["O", "4c", 0.4605, 0.25, 0.5858], ["O", "8d", 0.1955, 0.0405, 0.6477]], "relaxed_in": "r²SCAN", "starting_structure": "a measured one from the Crystallography Open Database"}, "ground_state": {"method": "r²SCAN", "program": "dft", "energy_above_hull_meV_per_atom": 0, "magnetic_order": "none"}, "notes_on_the_results": {"notes": ["The conductivity isn't settled, since at 600 K the calculated widths of its phonons are on average 47.8% of their frequencies, counting none as over 100%, and we trust this perturbation theory only up to 8%. Without four-phonon scattering, whose calculated rates are unsure once they are so high, the mean width would be 7.6%. The fitted force constants give no imaginary phonon.", "The solution itself came to 0.60 W/(m K), as a mean over directions. That and the figures below may be far off, and count as no values. In our tests, crystals that were too anharmonic mostly came out at 0.4 to 0.9 times their measured conductivities, but CuI at 4 times. The force constants were fitted to the forces in 50 randomly displaced supercells, with Born charges found by perturbation theory with r²SCAN.", "By direction, the solution came to 0.62 W/(m K) along a, 0.60 along b and 0.58 along c.", "The heat capacity is 1.76 MJ/(m³ K). In displacements as large as classical thermal motion's, the cubic forces are 27% of the harmonic ones. The strongest bonds set that figure, which says little of a loosely held atom. Over all the modes, most of which carry little heat, the phonons' widths are on average 47.8% of their frequencies, and would be 7.6% without four-phonon scattering. Four-phonon collisions make 47% of the scattering of those that carry the heat.", "Half of the heat is carried by phonons below 25 cm⁻¹, and nine tenths below 66, in a spectrum that reaches 890 and whose widest gap runs from 423 to 828. Half is carried by free paths of over 2.1 nm, in modes that hold 0.50% of the heat capacity. Half is carried by phonons that are faster than 1.5 km/s, and half by those that live longer than 1.2 ps. These medians follow whichever modes still carry the heat, so more scattering can raise them.", "By frequency, in steps of 50 cm⁻¹ from zero, the shares of the heat are 84, 8, 2, 0, 0, 0 and 1%, with 5% above 350. By branch, counted from the lowest at each wavevector, the first 6 carry 26, 24, 23, 4, 3 and 1%, and the other 78 together 19%.", "These are the 8 modes with the largest shares of the heat on this mesh of 175 wavevectors, each with its number of equivalent wavevectors, its frequency, speed and lifetime, and their joint share: branch 3 at q = (0, 0, 1/5), ×2, 18 cm⁻¹, 3.0 km/s, 4.9 ps, 6.6%; branch 3 at q = (1/5, 0, 0), ×2, 24 cm⁻¹, 2.9 km/s, 2.9 ps, 5.6%; branch 1 at q = (1/5, 0, 0), ×2, 13 cm⁻¹, 1.6 km/s, 6.9 ps, 4.2%; branch 2 at q = (1/5, 0, 0), ×2, 13 cm⁻¹, 1.6 km/s, 6.0 ps, 3.6%; branch 3 at q = (1/5, 0, 1/5), ×4, 29 cm⁻¹, 2.8 km/s, 1.2 ps, 3.5%; branch 2 at q = (1/5, 0, 1/5), ×4, 16 cm⁻¹, 1.6 km/s, 3.5 ps, 3.1%; branch 3 at q = (1/5, 1/7, 0), ×4, 32 cm⁻¹, 2.8 km/s, 1.1 ps, 3.0%; branch 1 at q = (1/5, 1/7, 1/5), ×8, 20 cm⁻¹, 1.5 km/s, 1.9 ps, 2.9%. The modes nearest Γ also stand for the longer waves that the mesh misses, so their shares, and those of the lowest frequencies, depend on the mesh. The four-phonon rates are sampled at random, so the lifetime and share of a mode that is scattered mostly that way can be far off.", "It would be 20% higher without four-phonon scattering, the same with one isotope of each element, and the same by relaxation times. Tunnelling between modes gives 88% of it, or 0.53 W/(m K), which is left out of the shares of the heat above. Our own correction for the longest sound waves, which phono3py's mesh samples poorly, gives 2% of the conductivity. In grains of 100 nm, whose walls scatter every phonon, it is 0.59 W/(m K), or 98% as much. That includes 0.53 W/(m K) of tunnelling, which was calculated again with the walls' scattering added to the modes' widths. Of the heat in those grains, tunnelling aside, half is carried below 26 cm⁻¹ and nine tenths below 67, and the lowest three branches carry 72%. With tunnelling, the conductivity within such a grain is 0.61 W/(m K) along a, 0.60 along b and 0.58 along c. Tunnelling isn't calculated again for the mean values without four-phonon scattering and with one isotope of each element, but is held at 0.53 W/(m K).", "By the fitted force constants, the lowest optical mode at Γ is 33 cm⁻¹, with 71% of its kinetic energy on Cs (39% on Cs2 and 32% on Cs1) and 20% on O (13% on O3); and the lowest mode of the waves that double the cell, at q = (0, 0, 1/2), is 22 cm⁻¹, moving the atoms mostly along b, with 64% of its kinetic energy on Cs (33% on Cs2 and 32% on Cs1), 19% on Se and 17% on O. Under 40 cm⁻¹ the fit can be off by tens of cm⁻¹, and can hide a weak instability. A mode can be low because its atoms are heavy, so these shares needn't show which atom is held most loosely.", "At 600 K its phonons are strongly damped. Heat then also shifts their frequencies, which is left out, and can change the value by a third or more.", "A separate calculation of its harmonic spectrum, by frozen waves, found no imaginary mode at its own wavevectors.", "The remaining notes are on the crystal's structure and ground state.", "Learned potentials relaxed some other structures of this formula and put them higher, and DFT didn't calculate them, so one may still be lower."]}, "run_times": {"this_property": ["Drawing of randomly displaced supercells: 2 s on 4 vCPUs (AMD EPYC).", "r²SCAN single point, 54 runs: from 9 s (84 atoms, 2 k-points) to 36 s (84 atoms, 2×2×2 k-mesh) on 16 vCPUs (AMD EPYC), summing to 18 min.", "r²SCAN DFPT permittivity and Born charges with their ground state (28 atoms, 18 k-points, further k-points of its own for the field's response): 22 s on 16 vCPUs (AMD EPYC).", "phono3py and FourPhonon, phonon Boltzmann transport with three-phonon scattering and randomly sampled four-phonon processes, after a fit of force constants to given forces (28 atoms, 175 three-phonon q-points): 5.0 min on 16 vCPUs (Intel Xeon).", "Together these used 6.1 vCPU-hours."]}}